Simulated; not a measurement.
{"formula": "NaF", "space_group": "Fm-3m", "property": "the elastic constants, and the bulk, shear and Young's moduli", "method": {"name": "small strains, starting from the crystal as relaxed in LDA", "program": "our DFT code", "run_in": "LDA", "as_run": ["Our DFT code strained the relaxed crystal, in LDA."], "in_general": "The cell is strained slightly along each independent direction, its atoms are relaxed, and the elastic constants are read from the stresses, in the ground state's own method and magnetic order. The moduli are Hill's means for a dense polycrystal at 0 K. They say how a perfect crystal gives at first, and nothing of when it yields or breaks. Our DFT code, VASP or ABINIT gives the forces and stresses, and our own scripts fit the constants to them. Outside our DFT code they also relax the atoms, and they correct VASP's stress for its cutoff."}, "notes": ["Our DFT code strained the relaxed crystal, in LDA."], "structure": {"cell": {"a": 4.502}, "sites": [["Na", "4a", 0, 0, 0], ["F", "4b", 0.5, 0.5, 0.5]], "relaxed_in": "LDA", "starting_structure": "a measured one from the Crystallography Open Database"}, "values": {"bulk_modulus_in_GPa": 61, "shear_modulus_in_GPa": 38, "Young's_modulus_in_GPa": 94}, "notes_on_the_results": {"notes": ["Elastic constants in GPa (atoms relaxed under strains of about 1%): C₁₁ = 134, C₁₂ = 25.0, C₄₄ = 29.1.", "A polycrystal, by Hill's mean: bulk modulus 61.4 GPa, shear modulus 37.6 GPa, Young's modulus 93.6 GPa, Poisson's ratio 0.25."]}, "run_times": {"this_calculation": ["Our DFT code, LDA relaxation in a fixed cell for the elastic constants, 2 runs (2 atoms, 9×9×9 k-mesh, 1 step): 1 s each on 4 vCPUs (Intel Xeon)."]}}